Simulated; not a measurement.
{"formula": "Sr2Ag6P5", "space_group": "I4/mmm", "property": "electric field gradients and quadrupole couplings", "method": {"name": "r²SCAN", "program": "dft", "known_error": "In our tests on 74 crystals, 83 quadrupole couplings of various elements lay typically 10% from the measured ones, and within 25% four times in five, though small ones can be far off."}, "notes": ["The gradients are for atoms at rest. Vzz is the tensor's principal value of largest size. A coupling is the size of eQVzz/h, for the isotope's tabulated quadrupole moment Q (Stone, IAEA, INDC(NDS)-0833, 2021). A site's number counts its element's sites in the structure's order."], "structure": {"cell": {"a": 4.341, "c": 27.242}, "sites": [["Sr", "4e", 0, 0, 0.1496], ["Ag", "4d", 0, 0.5, 0.25], ["Ag", "8g", 0, 0.5, 0.0543], ["P", "2a", 0, 0, 0], ["P", "4e", 0, 0, 0.3055], ["P", "4e", 0, 0, 0.3874]], "relaxed_in": "r²SCAN", "starting_structure": "a guess, made by putting other elements into another crystal's structure, and relaxing or resizing it with learned potentials"}, "values": {"sites": {"Sr": {"Vzz_1e21_V_per_m2": 0.13, "asymmetry": 0.0, "Vzz_axis": "along c", "isotope": "87Sr", "quadrupole_coupling_size_MHz": 0.984, "highest_NQR_line_MHz": 0.164}, "Ag1": {"Vzz_1e21_V_per_m2": -1.85, "asymmetry": 0.0}, "Ag2": {"Vzz_1e21_V_per_m2": 4.04, "asymmetry": 0.67}, "P1": {"Vzz_1e21_V_per_m2": null}, "P2": {"Vzz_1e21_V_per_m2": 7.49, "asymmetry": 0.0}, "P3": {"Vzz_1e21_V_per_m2": 9.17, "asymmetry": 0.0}}}, "ground_state": {"method": "r²SCAN", "program": "dft", "energy_above_hull_meV_per_atom": 81, "magnetic_order": "none"}, "notes_on_the_results": {"notes": ["In 10²¹ V/m², Vzz comes out as +0.14 (asymmetry 0.00) at P1. That isn't given as a value, since it changes much with the k-points.", "At Ag1, Ag2, P2 and P3, a coarser mesh of k-points may change the gradient by up to a quarter, or by 0.04 × 10²¹ V/m² where it is small."]}, "run_times": {"this_property": ["r²SCAN single point with electric field gradients (13 atoms, 1,125 k-points): 12 s on 16 vCPUs (AMD EPYC).", "r²SCAN single point with electric field gradients (13 atoms, 400 k-points): 18 s on 4 vCPUs (AMD EPYC).", "Together these used 4.4 vCPU-minutes."]}}